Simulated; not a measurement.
{"title": "A matched pair for the selective deposition of TiO₂: Ti(NMe₂)₄, with aniline as the inhibitor, on Ru(0001) and on SiO₂", "precursor": "Ti(NMe₂)₄ [tetrakis(dimethylamido)titanium]", "inhibitor": "aniline", "co-reactant": "H₂O [water]", "series": ["Selective deposition: each precursor, after aniline, on two surfaces. The first is bare Ru(0001), and the second is amorphous SiO₂ with 4.1 OH per nm²", "Selective deposition: Ti(NMe₂)₄ [tetrakis(dimethylamido)titanium], after each inhibitor, on two surfaces. The first is bare Ru(0001), and the second is amorphous SiO₂ with 4.1 OH per nm²"], "method": "Plane-wave PAW DFT, on periodic slabs. Learned potentials quenched any glass and proposed the poses and paths, and r²SCAN+rVV10 refined the lowest, so it gives the structures, bond lengths and charges. The other functionals' energies are single points on those structures, with hybrids only where the slab has a gap. A lower pose or path may exist, and only a few sorts of first reaction were searched. On a layer those were up to three sorts at what is left of the surface, and one attack on the inhibitor.", "known_errors": "Such calculations failed our test of whether they predict a measured selectivity. A kinetic rule, which we fixed beforehand, turned their energies into a call of growth on one surface, on the other, or with no selectivity. It was right for 22 of 50 published cases (44%), where always saying “no selectivity” is right for 25. Of the 25 selective cases it got 6 and had 3 backwards, and it called 9 of the other 25 selective. Where all the functionals agreed it was right for 19 of 38. On 24 further cases it got 11, as does that same guess. This tests the slabs, the energies and that rule together, and says nothing of any one energy's accuracy. The simpler comparisons of rates that are given here weren't tested themselves, and neither they nor the methods' agreement should be read as a forecast of whether or where a film grows. Each surface is one small, ideal patch, which is taken to stay as it is. A rate is that of the most reactive site that was found, however scarce, so a face with few such sites can seem as reactive as one with many. Steps, grain boundaries, dirt, later reactions, the precursor's decomposition in the gas and the growth of nuclei are left out, so a ratio of first steps' rates isn't a film's selectivity. This method's transition states missed our check against measurements: r²SCAN+rVV10 put 18 of 19, mostly of small molecules on silicon and metals, lower against the gas than experiments do, and was off by 0.38 eV on average (76% of their mean size, or 3.7 decades in a rate at 250 °C), and rev-vdW-DF2 by 0.30 eV (59%). A second check judged r²SCAN+rVV10's mean errors by pass marks that we fixed beforehand. Its measurements are mostly of small molecules, and its desorptions mostly of weakly bound ones, near 200 K. The 55 free-energy barriers to desorption from metals were 22% off, mostly too high, which passes, but is no better than guessing one value for all (rev-vdW-DF2 was 30% off, mostly too low, and misses). Without Au and Ag r²SCAN+rVV10's error is 32%, which would miss. The 31 on bare oxides and graphite were 18% off, which passes (rev-vdW-DF2 was 29% off, and misses). The 20 prefactors of desorption were 1.5 decades off, mostly too high, which only just passes, but is no better than guessing one value for all. The 16 free-energy barriers to a first reaction on metals were 26% off, mostly too low, which misses (rev-vdW-DF2 was 26% off, mostly too low, and misses). The 14 free-energy barriers to a layer's decomposition on metals were 51% off, mostly too high, which misses, and is no better than guessing one value for all (rev-vdW-DF2 was 50% off, and misses). The worst was four times too high, in a perfect layer that left its fragments no free site, and 3 more layers gave no value. The 10 chances that a precursor reacts at a collision were 4.2 decades off, too high in 8, which misses, and is no better than guessing one value for all (rev-vdW-DF2 was 4.0 decades off, too high in 8, and misses). About half of those references are our estimates from the dose that saturates a face, whereas the calculation is for its best site. The 12 chances that H₂ or CH₄ reacts at a collision with a metal were 1.6 decades off, too high in 12, which passes (rev-vdW-DF2 was 1.0 decades off, too high in 10, and passes). The 43 full layers' densities were 27% off, which misses. On metals the outcome was right for 42 of 43 molecules that react on heating, and 18 of 27 that leave whole, which misses. Another 5 of its slowest cases hadn't ended. No rate was checked for a precursor of Mo, Ru or Hf, on a native oxide, or for any precursor on a layer. The SiO₂ slab isn't in its lowest form. The values here count from the slab as it was prepared, unless they say otherwise.", "definitions": "Energies are electronic ones, in eV, with no zero-point term. A binding energy, a top and a reaction energy count from the surface and the molecule apart, and are negative where they lie lower. A reaction's top is its highest saddle, or what stands in for one, and its products may lie higher still. Its barrier is that top above the whole molecule's bound state, as it's given. No barrier was searched between that state and the gas or a path's start, so the desorption barrier is taken as the binding's size. A reaction's values are those of the site where its path was followed, and its product may lie lower at another. A table of the fastest reaction's rates takes each method's own fastest at each temperature. But on a layer each reaction's way in from the gas was followed too, and gives the top where it's the harder step. A layer's loss counts from the intact layer, with any co-reactant apart. It's that of one of the better-held molecules, so a weaker one may go sooner, and the last ones later. A method that has no value for it is given r²SCAN+rVV10's in the fates. Those and the uptakes are a freshly dosed layer's, before any co-reactant. A star marks what is bound to the surface, and ·H a molecule or ligand that has taken up a hydrogen.", "rates": {"about": "Rates are by transition-state theory, from each named method's energies on r²SCAN+rVV10's structures, with a value for each temperature. The spread is the range of the methods' logarithms. rev-vdW-DF2 and optB88-vdW are close kin, so their agreement shows little. Gases are ideal, with their translation, rigid rotation, symmetry number and spin. Calculated vibrations are r²SCAN+rVV10's harmonic ones, of the whole molecule and of the surface's light atoms that it engages. A small imaginary one counts as real, and any under 50 cm⁻¹ is raised to that. Estimated vibrations come from a rule of ours, which turns a gas's rigid motions into soft vibrations and is fitted to calculated ones, so their prefactors are only typical ones. On 919 calculated states, most of them outside that fit, it misses the free energy's thermal part by 12% on average (about 13-fold in a rate at 280 °C), and by far more with bulky ligands, so it's shifted to match a like calculated state where there is one. For a bulky precursor that is bonded or reacting on an insulator's layer, that shift instead comes from fits of ours to how tightly its structure is held, made on about 4,000 calculated states. With each face left out in turn, they miss those states' thermal part by 5% on average (about threefold in a rate at 250 °C). They're less sure in the most crowded states, and at a top that is no saddle. On a conductor's layer the same fits are used, and are less sure, since they were made on insulators. They're corrected there by half of their mean miss on the clean face, for that precursor or else for others. Every site is taken to cover 0.2 nm², to match the calculated one, to ignore its neighbours and to trap each molecule that strikes it while it's empty. Desorption follows from that by detailed balance. “At once” marks a constant over kT/h, about 10¹³ s⁻¹, where this theory fails and no spread is given. A reaction's rate is how fast an unreacted site is converted for good, if that were its only reaction. A product can fall back until its by-product leaves, or until a further step uses it up, which is assumed to take a second. Only the time that a site spends unreacted is counted, so a rate can exceed that step's. A layer's group that leaves as a molecule counts as lost only once it's in the gas. An H atom that splits off an arriving molecule on a metal is assumed not to return. The rate includes the wait for a molecule, so it can't exceed the collisions, and methods that all reach that limit may still differ on the barrier. Tunnelling, other conformers and a weakly bound molecule's free gliding are left out, so the spread isn't the whole error. These are single steps on an ideal face, and not rates of growth.", "celsius": [150, 250, 350], "pressures_Pa": {"precursor": 10, "inhibitor": 100, "co-reactant": 100}}, "surfaces": {"Ru(0001)": {"is": "bare Ru(0001)", "work_function_eV": {"r²SCAN+rVV10": 5.15}}, "SiO₂": {"is": "amorphous SiO₂ with 4.1 OH per nm²", "note": "This is one patch of 1.5 nm² of one glass, whose sites differ from each other and from other patches'. It has strained small rings, and hollows about 5 Å deep.", "slab's_band_edges_from_the_vacuum_eV": {"r²SCAN+rVV10": {"highest_filled": -8.15, "lowest_empty": -1.93}, "HSE06-D3(BJ)": {"highest_filled": -9.09, "lowest_empty": -1.75}}}}, "precursor_on_the_clean_surfaces": {"Ru(0001)": {"cell": "1.01 nm², 64 atoms before the gas, 3×3 k-points and 510 eV", "doubts": ["Some of these results are doubtful; see the notes after them."], "whole_molecule": {"held_by": "3 bonds between its Ti and the face's Ru and 3 bonds between its N and the face's Ru", "shortest_distances_Å": {"its Ti to the face's Ru": 2.76, "its N to the face's Ru": 2.16}, "its_most_stretched_bond": "Ti–N, by 8%", "bader_charge_of_the_bound_molecule_e": -0.11, "binding_energy_eV": {"r²SCAN+rVV10": -3.74, "rev-vdW-DF2": -3.02, "optB88-vdW": -2.98, "spread": "0.76 eV (20%)"}, "vibrations": "calculated", "desorption": {"log10_rate_constant_per_second": {"r²SCAN+rVV10": [-20.6, -12.1, -6.3], "rev-vdW-DF2": [-12.0, -5.1, -0.5], "optB88-vdW": [-11.5, -4.8, -0.2], "spread": [9.1, 7.3, 6.1]}}}, "fastest_reaction_by_r²SCAN+rVV10_at_250_C": {"equation": "Ti(NMe₂)₄ → C₈H₂₃N₄Ti* + H*, by C–H scission", "doubts": ["Some of these results are doubtful; see the notes after them."], "sort": "scission of one of its C–H bonds", "lengths_at_its_top_Å": {"C–H, parting": 1.52}, "bader_charge_of_the_gas's_atoms_at_its_end_e": -0.6, "barrier_eV": {"r²SCAN+rVV10": 0.39, "rev-vdW-DF2": 0.37, "optB88-vdW": 0.45, "spread": "0.08 eV (21%)"}, "top_eV": {"r²SCAN+rVV10": -3.35, "rev-vdW-DF2": -2.65, "optB88-vdW": -2.53, "spread": "0.82 eV (24%)"}, "reaction_energy_eV": {"r²SCAN+rVV10": -4.35, "rev-vdW-DF2": -3.58, "optB88-vdW": -3.42, "spread": "0.93 eV (21%)"}, "vibrations": "calculated", "notes_on_the_results": {"doubts": ["On its path the molecule comes near its periodic image, so the values include that contact."]}}, "other_reactions": [{"equation": "Ti(NMe₂)₄ → Ti(NMe₂)₃* + NMe₂*", "no_result": "DFT followed it, but its top, its product or its rate was unsound, so its values are left out. As calculated it wasn't clearly faster than those that are given, though it might be."}], "notes_on_the_results": {"doubts": ["The bound molecule comes within 3.0 Å of its periodic image, so its energy includes that contact."]}}, "SiO₂": {"cell": "1.45 nm², 101 atoms before the gas, 1×1 k-points and 540 eV", "whole_molecule": {"held_by": "2 hydrogen bonds between its N and the face's H", "shortest_distances_Å": {"its N to the face's H": 1.61}, "bader_charge_of_the_bound_molecule_e": 0.18, "binding_energy_eV": {"r²SCAN+rVV10": -1.29, "rev-vdW-DF2": -1.15, "optB88-vdW": -1.47, "HSE06-D3(BJ)": -1.28, "ωB97M-V": -1.2, "spread": "0.32 eV (25%)"}, "vibrations": "calculated", "desorption": {"log10_rate_constant_per_second": {"r²SCAN+rVV10": [5.9, 8.7, 10.6], "rev-vdW-DF2": [7.6, 10.0, 11.7], "optB88-vdW": [3.8, 7.0, 9.1], "HSE06-D3(BJ)": [6.0, 8.8, 10.6], "ωB97M-V": [7.1, 9.6, 11.3], "spread": [3.8, 3.0, 2.6]}}}, "fastest_reaction_by_r²SCAN+rVV10_at_250_C": {"equation": "O–H* + Ti(NMe₂)₄ → O–Ti(NMe₂)₃* + HNMe₂", "doubts": ["Some of these results are doubtful; see the notes after them."], "sort": "exchange of its NMe₂ with the face's O–H", "lengths_at_its_top_Å": {"O–H, parting": 1.6, "H–N, forming": 1.05, "Ti–O, forming": 2.54}, "barrier_eV": "Its top lies below the bound state that is given.", "top_eV": {"r²SCAN+rVV10": -1.36, "rev-vdW-DF2": -1.2, "optB88-vdW": -1.65, "HSE06-D3(BJ)": -1.33, "ωB97M-V": -1.34, "spread": "0.45 eV (33%)"}, "reaction_energy_with_the_by_product_in_the_gas_eV": {"r²SCAN+rVV10": -1.5, "rev-vdW-DF2": -1.35, "optB88-vdW": -1.66, "HSE06-D3(BJ)": -1.55, "ωB97M-V": -1.51, "spread": "0.31 eV (21%)"}, "desorption_barrier_of_the_by_product_eV": {"r²SCAN+rVV10": 0.34, "rev-vdW-DF2": 0.29, "optB88-vdW": 0.35, "HSE06-D3(BJ)": 0.24, "ωB97M-V": 0.24, "spread": "0.11 eV (32%)"}, "vibrations": "calculated and estimated", "notes_on_the_results": {"doubts": ["Its top has no imaginary vibration among the atoms that were moved, so it's very flat, or needs more of the face to move.", "One of its bonds parts where no saddle was located, so its saddle is that of another stage.", "Its saddle is very loose, or another motion's."]}}}}, "inhibitor_on_the_clean_surfaces": {"Ru(0001)": {"cell": "1.01 nm², 64 atoms before the gas, 3×3 k-points and 510 eV", "whole_molecule": {"held_by": "3 bonds between its C and the face's Ru and 1 bond between its N and the face's Ru", "shortest_distances_Å": {"its C to the face's Ru": 2.15, "its N to the face's Ru": 2.21}, "its_most_stretched_bond": "C–C, by 4%", "bader_charge_of_the_bound_molecule_e": -0.29, "binding_energy_eV": {"r²SCAN+rVV10": -3.48, "rev-vdW-DF2": -3.03, "optB88-vdW": -2.75, "spread": "0.73 eV (21%)"}, "vibrations": "calculated", "desorption": {"log10_prefactor_per_second_at_250_C": 19.0, "log10_rate_constant_per_second": {"r²SCAN+rVV10": [-22.2, -14.3, -8.9], "rev-vdW-DF2": [-16.8, -10.0, -5.3], "optB88-vdW": [-13.5, -7.2, -3.0], "spread": [8.7, 7.1, 5.9]}}}, "fastest_reaction_by_r²SCAN+rVV10_at_250_C": {"equation": "aniline → NHPh* + H*, by N–H scission", "doubts": ["Some of these results are doubtful; see the notes after them."], "sort": "scission of its N–H bond", "lengths_at_its_top_Å": {"N–H, parting": 1.45}, "bader_charge_of_the_gas's_atoms_at_its_end_e": -1.01, "barrier_eV": {"r²SCAN+rVV10": 0.95, "rev-vdW-DF2": 0.91, "optB88-vdW": 0.94, "spread": "0.04 eV (4%)"}, "reaction_energy_eV": {"r²SCAN+rVV10": -3.47, "rev-vdW-DF2": -3.03, "optB88-vdW": -2.73, "spread": "0.74 eV (21%)"}, "vibrations": "calculated and estimated", "log10_prefactor_per_second_at_250_C": 13.3, "notes_on_the_results": {"doubts": ["By r²SCAN+rVV10 at 250 °C its H could return within a second, so its rate holds only if that H is carried off.", "Its reaction energy is that of a lower form of the product, to which no way was calculated."]}}, "log10_rate_of_the_fastest_reaction_per_site_per_second": {"r²SCAN+rVV10": [4.1, 5.3, 5.3], "rev-vdW-DF2": [4.6, 5.3, 5.3], "optB88-vdW": [4.2, 5.3, 5.3], "spread": [0.5, 0.0, 0.0]}, "other_reactions": [{"equation": "aniline → C₆H₆N* + H*, by C–H scission", "r²SCAN+rVV10": {"reaction_energy_eV": -3.14}}]}, "SiO₂": {"cell": "1.45 nm², 101 atoms before the gas, 1×1 k-points and 540 eV", "whole_molecule": {"held_by": "1 hydrogen bond between its N and the face's H", "shortest_distances_Å": {"its N to the face's H": 1.73}, "bader_charge_of_the_bound_molecule_e": 0.11, "binding_energy_eV": {"r²SCAN+rVV10": -1.13, "rev-vdW-DF2": -1.03, "optB88-vdW": -1.3, "HSE06-D3(BJ)": -1.16, "ωB97M-V": -1.17, "spread": "0.27 eV (24%)"}, "vibrations": "calculated", "desorption": {"log10_prefactor_per_second_at_250_C": 17.4, "log10_rate_constant_per_second": {"r²SCAN+rVV10": [5.1, 7.5, 9.0], "rev-vdW-DF2": [6.3, 8.5, 9.9], "optB88-vdW": [3.1, 5.8, 7.7], "HSE06-D3(BJ)": [4.7, 7.2, 8.8], "ωB97M-V": [4.7, 7.1, 8.7], "spread": [3.2, 2.7, 2.2]}}}, "fastest_reaction_by_r²SCAN+rVV10_at_250_C": {"equation": "OH* + aniline → NHPh* + H₂O", "doubts": ["Some of these results are doubtful; see the notes after them."], "sort": "condensation of its N–H with the face's O–H group", "lengths_at_its_top_Å": {"N–H, parting": 1.34, "O–H, parting": 1.34, "Si–N, forming": 1.85, "H–O, forming": 1.18}, "barrier_eV": {"r²SCAN+rVV10": 1.66, "rev-vdW-DF2": 1.54, "optB88-vdW": 1.68, "HSE06-D3(BJ)": 1.67, "ωB97M-V": 1.8, "spread": "0.26 eV (16%)"}, "desorption_barrier_of_the_by_product_eV": {"r²SCAN+rVV10": 0.5, "rev-vdW-DF2": 0.38, "optB88-vdW": 0.46, "HSE06-D3(BJ)": 0.39, "ωB97M-V": 0.47, "spread": "0.12 eV (24%)"}, "vibrations": "calculated", "log10_prefactor_per_second_at_250_C": 11.8, "notes_on_the_results": {"doubts": ["An approximate top stands in for its transition state, so its rate is rough.", "Its top is a saddle that a separate search of ours found, and wasn't converged again here."]}}, "log10_rate_of_the_fastest_reaction_per_site_per_second": {"r²SCAN+rVV10": [-6.4, -4.9, -4.1], "rev-vdW-DF2": [-5.8, -4.7, -4.0], "optB88-vdW": [-6.5, -3.6, -3.0], "HSE06-D3(BJ)": [-6.5, -4.7, -4.0], "ωB97M-V": [-8.1, -5.9, -5.0], "spread": [2.3, 2.3, 2.0]}, "other_reactions": [{"equation": "aniline → NHPh* + H*, by N–H scission, opening one of the face's Si–O bonds", "r²SCAN+rVV10": {"reaction_energy_eV": -0.46}, "notes_on_the_results": {"doubts": ["At 250 °C its product mostly falls back."]}}]}}, "inhibitor_layers": {"Ru(0001)": {"form": "a layer of C₆H₆N from aniline, held by N–Ru and C–Ru bonds (aniline → C₆H₆N* + ½ H₂)", "molecules_in_the_cell": 3, "molecules_per_nm2": 1.9, "height_Å": 2.6, "bonds_to_the_face": {"N–Ru": {"for_each_molecule": 1.0, "mean_Å": 2.14}, "C–Ru": {"for_each_molecule": 4.7, "mean_Å": 2.28}}, "share_of_the_face_hidden_from_above": 0.74, "widest_opening_from_above_Å": 3.6, "widest_opening_with_one_missing_Å": 6.8, "energy_of_adding_the_first_eV": {"r²SCAN+rVV10": -2.85, "rev-vdW-DF2": -2.47, "optB88-vdW": -2.26, "spread": "0.59 eV (21%)"}, "loss_by_H₂O": {"equation": "C₆H₆N* + H₂O → aniline + OH*", "doubts": ["Some of these results are doubtful; see the notes after them."], "top_eV": {"rev-vdW-DF2": -0.77, "optB88-vdW": -0.76}, "note": "In r²SCAN+rVV10 its top is crossed far faster than this, and the rate is set by the escape of what leaves.", "reaction_energy_with_the_by_product_adsorbed_eV": {"rev-vdW-DF2": -0.86, "optB88-vdW": -0.87}, "reaction_energy_with_the_by_product_in_the_gas_eV": {"r²SCAN+rVV10": 2.12, "rev-vdW-DF2": 1.84, "optB88-vdW": 1.59, "spread": "0.53 eV (25%)"}, "the_same_with_the_product_settled_to_a_lower_form_which_the_rates_do_not_use_eV": {"r²SCAN+rVV10": 1.93, "rev-vdW-DF2": 1.71, "optB88-vdW": 1.5, "spread": "0.43 eV (22%)"}, "vibrations": "calculated", "notes_on_the_results": {"doubts": ["The layer is crowded, in that its weakest molecule gains 0.5 eV less than a lone one in r²SCAN+rVV10. Any one molecule's loss can relieve that, so a fast loss may only thin the layer."]}}}, "SiO₂": {"form": "a layer of C₆H₆N from aniline, held by N–Si bonds, in place of some of the face's OH (aniline + OH* → C₆H₆N* + H₂O)", "molecules_in_the_cell": 5, "molecules_per_nm2": 3.4, "height_Å": 3.9, "bonds_to_the_face": {"N–Si": {"mean_Å": 1.7}}, "hydrogen_bonds": {"the face's O–H to its N": {"for_each_molecule": 0.2, "mean_Å": 1.78}, "its N–H to the face's O": {"for_each_molecule": 0.2, "mean_Å": 2.17}}, "share_of_the_face_hidden_from_above": 0.81, "widest_opening_from_above_Å": 3.2, "widest_opening_with_one_missing_Å": 4.3, "energy_of_adding_the_first_eV": {"r²SCAN+rVV10": 0.11, "rev-vdW-DF2": 0.12, "optB88-vdW": -0.07, "HSE06-D3(BJ)": -0.05, "ωB97M-V": 0.0, "spread": "0.19 eV (173%)"}, "notes_on_the_results": {"doubts": ["By r²SCAN+rVV10 this form wouldn't be taken up in 100 s at 100 Pa and then stay for a second, between 100 and 300 °C, so the layer may not form.", "At 200 °C, with the inhibitor at 100 Pa and what it gives off at 0.1 Pa, this layer's free energy is about 0.4 eV a cell above that of a layer of 1 molecule, by r²SCAN+rVV10 and a lone molecule's thermal terms. So it would fill only with more of the inhibitor, or less of that gas."]}}}, "precursor_on_a_full_layer": {"Ru(0001)": {"cell": "1.57 nm², with 139 atoms in the slab and its layer, 2×2 k-points and a cutoff of 510 eV", "whole_molecule": {"held_by": "no bond or hydrogen bond, going by distances", "shortest_distances_Å": {"its H to the face's Ru": 2.68}, "height_of_its_Ti_above_the_undisturbed_layer's_highest_heavy_atom_Å": 3.2, "bader_charge_of_the_bound_molecule_e": -0.02, "binding_energy_eV": {"r²SCAN+rVV10": -0.98, "rev-vdW-DF2": -0.81, "optB88-vdW": -1.1, "spread": "0.29 eV (30%)"}, "vibrations": "estimated", "desorption": {"log10_prefactor_per_second_at_250_C": 18.8, "log10_rate_constant_per_second": {"r²SCAN+rVV10": [8.4, 10.4, 11.8], "rev-vdW-DF2": [10.5, 12.1, "at once"], "optB88-vdW": [7.1, 9.3, 10.8], "spread": [3.4, 2.8, null]}}}, "fastest_reaction_by_r²SCAN+rVV10_at_250_C": {"equation": "Ti(NMe₂)₄ → C₈H₂₃N₄Ti* + H*, by C–H scission", "doubts": ["Some of these results are doubtful; see the notes after them."], "sort": "scission of one of its C–H bonds", "lengths_at_its_top_Å": {"C–H, parting": 1.59}, "barrier_eV": {"r²SCAN+rVV10": 0.66, "rev-vdW-DF2": 0.72, "optB88-vdW": 0.83, "spread": "0.17 eV (26%)"}, "top_eV": {"r²SCAN+rVV10": -0.33, "rev-vdW-DF2": -0.1, "optB88-vdW": -0.27, "spread": "0.23 eV (70%)"}, "reaction_energy_eV": {"r²SCAN+rVV10": -1.16, "rev-vdW-DF2": -0.81, "optB88-vdW": -0.96, "spread": "0.35 eV (30%)"}, "vibrations": "estimated", "log10_prefactor_per_second_at_250_C": 12.1, "notes_on_the_results": {"doubts": ["By r²SCAN+rVV10 at 250 °C its H could return within a second, so its rate holds only if that H is carried off."]}}, "log10_rate_of_the_fastest_reaction_per_site_per_second": {"r²SCAN+rVV10": [2.3, 1.3, 0.7], "rev-vdW-DF2": [-0.1, -0.7, -1.1], "optB88-vdW": [2.6, 1.5, 0.8], "spread": [2.7, 2.2, 1.9]}, "other_reactions": [{"equation": "[C₆H₅N]H* + Ti(NMe₂)₄ → [C₆H₅N]Ti(NMe₂)₃* + HNMe₂, where the inhibitor's group is in square brackets", "r²SCAN+rVV10": {"top_eV": -0.31, "reaction_energy_with_the_by_product_in_the_gas_eV": -0.79}}]}, "SiO₂": "It wasn't calculated, since this layer isn't shown to stay at any of these temperatures, by any of the methods."}, "precursor_on_a_layer_with_one_molecule_missing": {"Ru(0001)": {"cell": "1.57 nm², with 126 atoms in the slab and its layer, 2×2 k-points and a cutoff of 510 eV", "not_searched": ["No further reaction was searched, since in the learned potential the precursor reacts freely with the face itself."], "whole_molecule": {"held_by": "bonding of its Ti to the face's Ru and bonding of its N to the face's Ru", "shortest_distances_Å": {"its N to the face's Ru": 2.18, "its Ti to the face's Ru": 2.76}, "height_of_its_Ti_above_the_undisturbed_layer's_highest_heavy_atom_Å": 0.3, "bader_charge_of_the_bound_molecule_e": -0.08, "binding_energy_eV": {"r²SCAN+rVV10": -2.81, "rev-vdW-DF2": -2.1, "optB88-vdW": -2.14, "spread": "0.71 eV (25%)"}, "vibrations": "estimated", "desorption": {"log10_prefactor_per_second_at_250_C": 24.7, "log10_rate_constant_per_second": {"r²SCAN+rVV10": [-8.1, -1.8, 2.4], "rev-vdW-DF2": [0.4, 5.0, 8.2], "optB88-vdW": [-0.1, 4.7, 7.9], "spread": [8.5, 6.8, 5.8]}}}, "fastest_reaction_by_r²SCAN+rVV10_at_250_C": {"equation": "Ti(NMe₂)₄ → C₈H₂₃N₄Ti* + H*, by C–H scission", "sort": "scission of one of its C–H bonds", "lengths_at_its_top_Å": {"C–H, parting": 1.48}, "barrier_eV": {"r²SCAN+rVV10": 0.45, "rev-vdW-DF2": 0.43, "optB88-vdW": 0.52, "spread": "0.09 eV (20%)"}, "top_eV": {"r²SCAN+rVV10": -2.36, "rev-vdW-DF2": -1.67, "optB88-vdW": -1.62, "spread": "0.74 eV (31%)"}, "reaction_energy_eV": {"r²SCAN+rVV10": -3.4, "rev-vdW-DF2": -2.65, "optB88-vdW": -2.56, "spread": "0.84 eV (25%)"}, "vibrations": "estimated", "log10_prefactor_per_second_at_250_C": 13.3}, "log10_rate_of_the_fastest_reaction_per_site_per_second": {"r²SCAN+rVV10": [4.2, 4.2, 4.1], "rev-vdW-DF2": [4.2, 4.2, 4.1], "optB88-vdW": [4.2, 4.2, 4.1], "spread": [0.0, 0.0, 0.0]}}, "SiO₂": "It wasn't calculated, since this layer isn't shown to stay at any of these temperatures, by any of the methods."}, "comparison": {"about": "These are calculated steps on ideal slabs, and no forecast of whether or where a film grows, even where the methods agree. A rule that we built on such steps called 22 of 50 published cases of selective deposition rightly (44%), where always saying “no selectivity” gets 25. What follows comes from the same states as the rates above. The precursor's uptake is how often an empty site gains it for at least a second. Where the bound molecule stays that long, every collision is assumed to count, less any that a calculated saddle before that state turns back. Otherwise it's the collisions times the chance of its likeliest reaction that leaves its central atom there. It has a range where a product can fall back or carry that atom off, or where the whole molecule, if it ignored its neighbours, would fill most sites but leaves within a second, as the further step that uses that state up takes a second or no time. Where r²SCAN+rVV10 has a by-product leave within that second, its calculated exit is the further step, and gives no range. By our own criterion the inhibitor stays where a lone molecule takes the layer's form within 100 s at 100 Pa, and then can't return to the gas within a second. A form that loses an H to a metal, or an acidic one to a bare metallic nitride's N or a metal's adsorbed O (whose hop to the metal is assumed), stays instead unless it's over 0.2 eV uphill in free energy, with that H adsorbed or gone as H₂ at 0.1 Pa, and always where we lack the H's energy. The layer is then taken to be complete, unless heat removes one of its molecules, or takes one over the top of a scission on a metal (other than a β hydrogen's), within a second, which may only thin it, and the precursor then has no rate. Nor has it where a form that wouldn't last crosses such a top, or loses one of two fragments other than H, sooner than it returns to the gas. Otherwise, where no form stays the surface is taken to be clean, though a few molecules may still break there, and where only another form does, whose layer wasn't calculated, the precursor has no rate. A layer is full by our own cut-off on what a further molecule gains, and a missing molecule's site is as it was before the inhibitor came. Further bonds, cross-links and reactions of a molecule's leftover ligands are left out, and only a few sorts of loss were searched. A form that has given off a by-product is assumed not to return, though on a hydroxylated oxide it might, by taking a neighbouring OH's proton.", "the_inhibitor's_fate": {"Ru(0001)": {"note": "These leave out its decomposition, which has no calculated rate.", "r²SCAN+rVV10": ["stays unless it decomposes", "stays unless it decomposes", "stays unless it decomposes"], "rev-vdW-DF2": ["stays unless it decomposes", "stays unless it decomposes", "stays unless it decomposes"], "optB88-vdW": ["stays unless it decomposes", "stays unless it decomposes", "stays unless it decomposes"]}, "SiO₂": {"r²SCAN+rVV10": ["reacts too slowly to stay", "reacts too slowly to stay", "reacts too slowly to stay"], "rev-vdW-DF2": ["reacts too slowly to stay", "reacts too slowly to stay", "reacts too slowly to stay"], "optB88-vdW": ["reacts too slowly to stay", "reacts too slowly to stay", "reacts too slowly to stay"], "HSE06-D3(BJ)": ["reacts too slowly to stay", "reacts too slowly to stay", "reacts too slowly to stay"], "ωB97M-V": ["reacts too slowly to stay", "reacts too slowly to stay", "reacts too slowly to stay"]}}, "log10_of_the_precursor's_uptake_on_Ru(0001)_over_that_on_SiO₂": {"without the inhibitor": {"r²SCAN+rVV10": [0.0, 0.0, 0.6], "rev-vdW-DF2": [0.0, 0.4, 1.8], "optB88-vdW": [0.0, 0.0, 0.0], "spread": [0.0, 0.4, 1.8]}}, "at_250_C": {"the inhibitor": "By r²SCAN+rVV10, on Ru(0001) the inhibitor stays unless it decomposes, and on SiO₂ it reacts too slowly to stay. On Ru(0001) one more molecule would still lower the free energy, by about 0.2 eV, so a real layer may be denser, and may block better. On Ru(0001) no rate is given for the layer's loss by heat. On SiO₂ the inhibitor would react in about 10^4.9 s, so a longer dose or a slightly lower barrier would leave some of it. On SiO₂ the inhibitor's own barrier is rough, as its top is no saddle.", "without the inhibitor": "By r²SCAN+rVV10, on Ru(0001) the precursor binds by 3.7 eV and stays, and is assumed to be taken up at every collision, which is an upper limit, as any barrier on its way in is left out. On SiO₂ the precursor is taken up by reacting (O–H* + Ti(NMe₂)₄ → O–Ti(NMe₂)₃* + HNMe₂), at about 10^4 s⁻¹. On SiO₂ part of that reaction's way has no calculated top, so the rate may be too high. Its calculated uptake is within tenfold on the two by all 3 methods. It's over 1 s⁻¹ on both by all 3 methods."}}, "run_times": {"about": "Measured hours of all the calculations that this pair draws on, most of which other records share. A card is a GPU.", "programs": ["dft", "dft", "PET-MAD-S 1.6.0", "simple-dftd3 1.7"], "r²SCAN+rVV10": {"core_hours": 1478.32}, "rev-vdW-DF2": {"core_hours": 181.88}, "optB88-vdW": {"core_hours": 195.53}, "HSE06-D3(BJ)": {"core_hours": 4.63, "card_hours": 0.12}, "ωB97M-V": {"core_hours": 11.42, "card_hours": 0.22}, "searches, and other runs": {"core_hours": 399.61, "card_hours": 0.24}}}